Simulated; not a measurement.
{"formula": "LaAuSi", "space_group": "Immm", "property": "orbital make-up of the electronic states", "method": {"name": "r²SCAN, with Löwdin's projections of the states", "program": "our DFT code", "known_error": "In our tests on 61 crystals, our DFT code and VASP agreed within 0.05 eV on a centre and 1 point on a share nine times in ten, but another choice of orbitals often changes a share by 10 to 60% of itself, and typically moves a centre by 0.1 eV, or by 0.3 for an early metal's d and 0.7 for a metal's p."}, "notes": ["Our DFT code projects the states on free atoms' orbitals, made orthogonal by Löwdin's method, and our own script averages over energy, so counts and shares are approximate.", "A shell's centre is the mean energy of the middle 80% of its filled states, over all its element's atoms, and its marks are the means around their 10% and 90% points. Its count includes its share of the bonds, so a formally empty shell has one too.", "Energies are from the Fermi level, and states are counted down to −12 eV, or −17 for La 5d and Si 3p. A shell may have gaps between its marks, so its centre is a mean and needn't be a level. Weight in a distant band can pull a mark far out, and the centre too.", "Densities of states are of both spins, and are converged to about 5%, except beside narrow peaks and in dips. Those at the Fermi level are averaged over about 0.1 eV, so beside a steep edge they take in its tail.", "The rest of the states lies in shells that aren't named, such as most elements' outer s, or in no orbital, as between the atoms. Most metals' empty p shells aren't projected on, so their neighbours' counts and shares take in part of that weight.", "The d shell of La is wide enough to take in part of the neighbours' states, so its weight in the filled states and at the Fermi level can be too high.", "The f shell of La is empty in the free atom, so its count is mixed in from other states, and its weight in the filled states and at the Fermi level depends much on the projection.", "These states are calculated without spin–orbit coupling, which would split Au 5d."], "caution": "The crystal's structure or ground state is in some doubt; see the notes after the results.", "structure": {"cell": {"a": 4.346, "b": 7.654, "c": 8.42}, "sites": [["La", "4i", 0, 0, 0.2623], ["Au", "4g", 0, 0.3154, 0], ["Si", "4h", 0, 0.3447, 0.5]], "relaxed_in": "r²SCAN", "starting_structure": "a calculated one from the Alexandria database"}, "values": {"filled_shells": {"La 5d": {"electrons_per_atom": 2.1, "centre_eV": -2.59, "lower_mark_eV": -7.0, "upper_mark_eV": -0.4}, "La 4f": {"electrons_per_atom": 0.2, "centre_eV": -2.04, "lower_mark_eV": -5.7, "upper_mark_eV": -0.3}, "Au 5d": {"electrons_per_atom": 9.5, "centre_eV": -5.23, "lower_mark_eV": -6.2, "upper_mark_eV": -3.9}, "Si 3p": {"electrons_per_atom": 3.1, "centre_eV": -2.82, "lower_mark_eV": -6.4, "upper_mark_eV": -0.6}}, "states_at_the_fermi_level_per_eV_per_atom": 0.28, "mean_states_per_eV_per_atom_in_ranges_from_the_fermi_level": {"−1.5 to 0 eV": 0.53, "−0.3 to 0 eV": 0.3, "0 to 0.3 eV": 0.37, "0 to 1.5 eV": 0.47}, "shares_at_the_fermi_level_percent": {"La 5d": 58, "Si 3p": 17, "La 4f": 6, "Au 5d": 5, "the rest": 14}, "states_at_the_fermi_level_per_eV_per_atom_of_its_element": {"La 5d": 0.48, "La 4f": 0.052, "Au 5d": 0.042, "Si 3p": 0.14}}, "ground_state": {"method": "r²SCAN", "program": "our DFT code", "energy_above_hull_meV_per_atom": 14, "magnetic_order": "none"}, "notes_on_the_results": {"notes": ["Within 1.5 eV of the Fermi level the density of states, per eV and atom and averaged over about 0.1 eV, is highest (0.83) at +0.55 eV. It stays above half of that from +0.18 to +1.03 eV. Within 1.5 eV of the Fermi level it is lowest (0.21) at +1.35 eV.", "The remaining notes are on the crystal's structure and ground state.", "The crystal lies 14 meV per atom above another structure of this formula, one built by analogy with a form of YAuSi, in space group P6_3/mmc."]}, "run_times": {"this_property": ["Our DFT code, r²SCAN single point with density of states (6 atoms, 9×9×9 k-mesh, 17×17×17 k-mesh for the density of states): 17 s on 16 vCPUs (AMD EPYC)."]}}